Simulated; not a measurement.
{"formula": "ScVO2(SeO3)2", "space_group": "P2_1/c", "property": "point defect", "of": {"defect": "Mg on Sc's site"}, "method": {"name": "HSE06 supercell at one k-point, with the atoms held where r²SCAN left them after a search in PBEsol, and corrected for its size", "program": "VASP 6.6.1, with our DFT code for the band gap and the permittivities, and pydefect 0.10.1 for the correction", "known_error": "Only two deep acceptors' levels were checked, which were 0.06 and 0.13 eV deeper than measured; it binds localised holes less deeply than our study in r²SCAN, by up to 2 eV in the widest gaps."}, "notes": ["Charges from +1 to −1 were calculated, in a supercell of 96 atoms whose images lie 9.2 Å apart. There, at one mean-value k-point, away from Γ, VASP relaxed eleven defect structures with PBEsol, and then, with r²SCAN, the best at each charge that the defect held. A relaxation stops, often at its first step in the second functional, once it is predicted to gain under 4 meV more in the first or 8 meV in the second, and that gain is counted. One that runs out of steps may have up to 50 meV left. The size correction (after Kumagai and Oba) uses a static permittivity of 7.0 to 10.4 by axis.", "Only the nearest neighbours are listed, so longer bonds may be left out.", "In such a compound of V, HSE06's gap may be too wide as well as too narrow, and the levels' depths err with it.", "The remaining notes are on the crystal's structure and ground state.", "A real form can lie above another if it is made at high pressure or temperature. DFT can also misrank two forms, as r²SCAN puts rutile above anatase, and hcp Co above bcc.", "In our tests on thirteen oxides of pentavalent V, the gap in r²SCAN was from 13% narrower than the measured one to 30% wider, and more often wider."], "caution": "Some of these results are doubtful; see the notes after them.", "structure": {"cell": {"a": 6.621, "b": 15.919, "c": 6.683, "beta": 92.87}, "sites": [["Sc", "4e", 0.0584, 0.1983, 0.3555], ["V", "4e", 0.3314, 0.0166, 0.3152], ["Se", "4e", 0.0417, 0.1049, 0.851], ["Se", "4e", 0.4338, 0.684, 0.9731], ["O", "4e", 0.0247, 0.1766, 0.0361], ["O", "4e", 0.07, 0.1818, 0.6776], ["O", "4e", 0.1205, 0.0688, 0.3676], ["O", "4e", 0.2088, 0.5809, 0.6926], ["O", "4e", 0.2511, 0.6836, 0.1374], ["O", "4e", 0.37, 0.2177, 0.3828], ["O", "4e", 0.4242, 0.0618, 0.1301], ["O", "4e", 0.4956, 0.5723, 0.9694]], "relaxed_in": "r²SCAN", "starting_structure": "a measured one from the Crystallography Open Database"}, "values": {"host_band_gap_eV": 3.96, "stable_charges": [0, -1], "further_charges_may_be_stable": true, "transition_levels": [{"charges": "0/-1", "above_valence_band_eV": null, "below_conduction_band_eV": null}]}, "ground_state": {"method": "r²SCAN", "program": "our DFT code", "energy_above_hull_meV_per_atom": 7, "magnetic_order": "none"}, "notes_on_the_results": {"notes": ["VASP then ran HSE06 on two of the defect's structures and on the perfect cell, with the atoms held. Those are the states that were stable in r²SCAN or might become so, and the hybrid hasn't tested any other charge. The valence-band top is the perfect cell's highest level, moved by r²SCAN's step from its k-point to the true top, and the gap of 4.0 eV is HSE06's by our DFT code.", "As the Fermi level rises through the gap, the defect's charge goes from 0 to −1. (0/−1) isn't settled: at a charge of 0, the study in r²SCAN, with self-interaction taken out, traps its hole, and the hybrid binds it less than that study does, and by under 0.6 eV if at all, on a structure from that study. It isn't known whether the defect can turn positive.", "Counting from the valence-band top, the study from r²SCAN's energies, in the same gap, has (0/−1) at 1.04 eV. That study's energy at a charge of 0 isn't plain r²SCAN's, whose self-interaction tends to spread a carrier. The trapped hole's energy is taken from its orbital, as calculated in the same structure without that carrier.", "At a charge of −1, it has 6 O at 2.05 to 2.25 Å, where Sc had 7 O at 2.07 to 2.34 Å (of which 1 O is now 2.59 Å away).", "With self-interaction taken out, the study in r²SCAN traps a hole 1.04 eV from the valence-band top, at a charge of 0. Methods can differ by half an eV or more on such a carrier, even on one structure.", "These further numbers aren't settled. A state at a charge of 0 isn't counted, since a carrier is bound less than in r²SCAN with its self-interaction taken out. If it is counted, then by HSE06's own states, at 0 and −1, (0/−1) lies 0.55 eV above the valence-band top.", "No starting structure put a second hole into the first one's distortion, so a state with two may lie lower than any here, which would deepen its level or add one.", "The remaining notes are on the crystal's structure and ground state.", "The crystal lies 7 meV per atom above another structure of this formula, a measured one (COD 4336278) in space group P2_1/c too but with its atoms arranged differently."]}, "run_times": {"this_property": ["Our DFT code, r²SCAN single point (48 atoms, 16 k-points): 14 s on 16 vCPUs (AMD EPYC).", "Our DFT code, HSE06 single point with band energies (48 atoms, 16 k-points, bands at 1 k-point): 7.8 min on 32 vCPUs (AMD EPYC).", "Our DFT code, r²SCAN single point with band energies (48 atoms, 30 k-points, bands at 4 k-points): 20 s on 16 vCPUs (AMD EPYC).", "Our DFT code, r²SCAN DFPT Γ-point phonons, permittivity and Born charges with their ground state (48 atoms, 24 k-points, further k-points of its own for the field's response): 5.2 min on 16 vCPUs (AMD EPYC).", "pydefect, finite-size charge corrections, 22 runs: 2 to 7 s each on 4 vCPUs, summing to 80 s.", "Its runs, timed or not, include those on the perfect crystal, and the semilocal search for the defect's structures."]}}